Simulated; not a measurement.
{"series": "surface segregation, as the crystal changes (dopant: Si; its sublattice: anion sites; face: (001)-2×2; cover: H)", "what_changes": "the crystal", "about": "These values are gathered from the members' own records, and the series may have further members that aren't given here. A pair of members is compared in the methods that have both. The methods disagree on it if two put it in opposite orders, each by more than any stated margin, and it's otherwise too close to tell if one is within that margin. Signs are counted likewise. A percentage is null where the mean size is within the margin. Agreement between methods doesn't show that they're right.", "quantities": [{"quantity": "the segregation energy from a deep layer to the lowest site in the outermost layer of the atoms that it replaces, with any cover left in place, in eV", "methods_and_checks": ["Plane-wave PAW DFT on slabs in the DFT code, with no zero-point terms. The structures were relaxed with r²SCAN+rVV10, and any other method is a single point on those. This sort of step missed our check against measurements. Against 6 measured segregation enthalpies on Si(001) and Ge(001), r²SCAN+rVV10 was off by 0.29 eV on average (53% of their mean size), and too low in 4. On the same structures the error was 0.30 eV (53%) in HSE06-D3(BJ), 0.26 eV (47%) in rev-vdW-DF2, 0.28 eV (51%) in RPBE. Of 9 differences over 0.3 eV between those cases, r²SCAN+rVV10 had the right sign in 8, and was off by 0.39 eV (72%) on average. The references are all one laboratory's, from growth that may not have reached equilibrium, and no compound was checked. RPBE has no dispersion term, so can put a state that dispersion binds, as it does a large adsorbed molecule, far too high. The methods' agreement is therefore also counted without it. "], "members": [{"member": "GaP", "note": "The program warned of one of its states in HSE06-D3(BJ).", "r²SCAN+rVV10": -0.98, "HSE06-D3(BJ)": -1.07, "rev-vdW-DF2": -0.91, "RPBE": -0.97}, {"member": "InP", "note": "The program warned of one of its states in HSE06-D3(BJ).", "r²SCAN+rVV10": -1.01, "HSE06-D3(BJ)": -1.06, "rev-vdW-DF2": -0.89, "RPBE": -0.96}], "agreement": {"margin": 0.03, "all methods but RPBE": {"on_each_member's_sign": {"agree": 2, "disagree": 0}, "on_each_pair's_order": {"agree": 0, "disagree": 0, "too_close_to_tell": 1}}, "all methods": {"on_each_member's_sign": {"agree": 2, "disagree": 0}, "on_each_pair's_order": {"agree": 0, "disagree": 0, "too_close_to_tell": 1}}, "HSE06-D3(BJ) against r²SCAN+rVV10": {"on_each_member's_sign": {"agree": 2, "disagree": 0}, "on_each_pair's_order": {"agree": 0, "disagree": 0, "too_close_to_tell": 1}, "mean_difference": -0.07, "mean_absolute_difference_as_percent_of_the_mean_size": 7.0, "mean_absolute_difference_in_changes_between_members_as_percent_of_their_mean_size": 133.3}, "rev-vdW-DF2 against r²SCAN+rVV10": {"on_each_member's_sign": {"agree": 2, "disagree": 0}, "on_each_pair's_order": {"agree": 0, "disagree": 0, "too_close_to_tell": 1}, "mean_difference": 0.095, "mean_absolute_difference_as_percent_of_the_mean_size": 9.5, "mean_absolute_difference_in_changes_between_members_as_percent_of_their_mean_size": 166.7}, "RPBE against r²SCAN+rVV10": {"on_each_member's_sign": {"agree": 2, "disagree": 0}, "on_each_pair's_order": {"agree": 0, "disagree": 0, "too_close_to_tell": 1}, "mean_difference": 0.03, "mean_absolute_difference_as_percent_of_the_mean_size": 3.0, "mean_absolute_difference_in_changes_between_members_as_percent_of_their_mean_size": 133.3}}}, {"quantity": "the segregation energy from a deep layer to the lowest site in the second outermost layer of the atoms that it replaces, with any cover left in place, in eV", "methods_and_checks": ["Plane-wave PAW DFT on slabs in the DFT code, with no zero-point terms. The structures were relaxed with r²SCAN+rVV10, and any other method is a single point on those. This sort of step missed our check against measurements. Against 6 measured segregation enthalpies on Si(001) and Ge(001), r²SCAN+rVV10 was off by 0.29 eV on average (53% of their mean size), and too low in 4. On the same structures the error was 0.30 eV (53%) in HSE06-D3(BJ), 0.26 eV (47%) in rev-vdW-DF2, 0.28 eV (51%) in RPBE. Of 9 differences over 0.3 eV between those cases, r²SCAN+rVV10 had the right sign in 8, and was off by 0.39 eV (72%) on average. The references are all one laboratory's, from growth that may not have reached equilibrium, and no compound was checked. RPBE has no dispersion term, so can put a state that dispersion binds, as it does a large adsorbed molecule, far too high. The methods' agreement is therefore also counted without it. "], "members": [{"member": "GaP", "note": "The program warned of one of its states in HSE06-D3(BJ).", "r²SCAN+rVV10": -0.53, "HSE06-D3(BJ)": -0.57, "rev-vdW-DF2": -0.5, "RPBE": -0.52}, {"member": "InP", "note": "The program warned of one of its states in HSE06-D3(BJ).", "r²SCAN+rVV10": -0.64, "HSE06-D3(BJ)": -0.68, "rev-vdW-DF2": -0.58, "RPBE": -0.6}], "agreement": {"margin": 0.03, "all methods but RPBE": {"on_each_member's_sign": {"agree": 2, "disagree": 0}, "on_each_pair's_order": {"agree": 1, "disagree": 0}}, "all methods": {"on_each_member's_sign": {"agree": 2, "disagree": 0}, "on_each_pair's_order": {"agree": 1, "disagree": 0}}, "HSE06-D3(BJ) against r²SCAN+rVV10": {"on_each_member's_sign": {"agree": 2, "disagree": 0}, "on_each_pair's_order": {"agree": 1, "disagree": 0}, "mean_difference": -0.04, "mean_absolute_difference_as_percent_of_the_mean_size": 6.8, "mean_absolute_difference_in_changes_between_members_as_percent_of_their_mean_size": 0.0}, "rev-vdW-DF2 against r²SCAN+rVV10": {"on_each_member's_sign": {"agree": 2, "disagree": 0}, "on_each_pair's_order": {"agree": 1, "disagree": 0}, "mean_difference": 0.045, "mean_absolute_difference_as_percent_of_the_mean_size": 7.7, "mean_absolute_difference_in_changes_between_members_as_percent_of_their_mean_size": 27.3}, "RPBE against r²SCAN+rVV10": {"on_each_member's_sign": {"agree": 2, "disagree": 0}, "on_each_pair's_order": {"agree": 1, "disagree": 0}, "mean_difference": 0.025, "mean_absolute_difference_as_percent_of_the_mean_size": 4.3, "mean_absolute_difference_in_changes_between_members_as_percent_of_their_mean_size": 27.3}}}]}